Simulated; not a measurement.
{"formula": "Rb2O2", "space_group": "Immm", "property": "band gap", "method": {"name": "HSE06, without phonons or spin–orbit coupling, but for the values that name the coupling", "program": "dft", "known_error": "In our tests on 150 semiconductors to which it gave 1 to 4 eV, HSE06 missed the measured gap by 0.3 eV on average, and was up to about 1 eV too narrow in ionic ones."}, "notes": ["HSE06's band edges were sought on its k-mesh, at points where the ground state's bands lie at or near their edges, and where its own levels pointed to a narrower gap. So a place that symmetry doesn't fix is usually taken from those bands, and is only rough.", "Coordinates of k are in the reciprocal axes of the conventional cell."], "values": {"band_gap_eV": 3.39, "gap_type": "indirect", "valence_top_at": "Γ", "conduction_bottom_at": "near k = (0, 0.25, 0)", "least_direct_gap_eV": 3.47, "least_direct_gap_at": "near k = (0, 0.18, 0)", "band_gap_with_spin_orbit_eV": 3.39}, "structure": {"cell": {"a": 4.178, "b": 5.993, "c": 7.061}, "sites": [["Rb", "4i", 0, 0, 0.2561], ["O", "4g", 0, 0.3744, 0]], "relaxed_in": "r²SCAN", "starting_structure": "a calculated one from the Materials Project"}, "ground_state": {"method": "r²SCAN", "program": "dft", "energy_above_hull_meV_per_atom": 0, "band_gap_eV": 2.26, "magnetic_order": "none"}, "notes_on_the_results": {"notes": ["At their nearest, the two edges' k-points lie 0.26 Å⁻¹ apart.", "Spin–orbit coupling doesn't change the gap in r²SCAN on this structure, and so is taken not to change HSE06's."]}, "run_times": {"this_property": ["HSE06 single point with band energies (4 atoms, 144 k-points, bands at 2 k-points): 9 s on 16 vCPUs (AMD EPYC).", "r²SCAN+SOC single point with band energies (4 atoms, 96 k-points, with a search for the band edges over many further k-points): 3 s on 16 vCPUs (AMD EPYC).", "Together these used 3.2 vCPU-minutes.", "Of these, the runs added for a study of the band edges with spin–orbit coupling (methods run: r²SCAN+SOC) used 48 vCPU-seconds.", "A calculation may also rest on runs that weren't added for it."]}}